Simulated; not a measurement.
{"formula": "Y4MgIn3", "space_group": "I4/mmm", "property": "relaxed structure and formation energy", "method": {"name": "r²SCAN", "program": "dft", "known_error": "On alloys and other crystals with few anions or none in our tests, it missed measured formation enthalpies by 0.05 eV per atom and volumes by 1.5% on average. Its competing phases and elements may have used any of our builds. Put on one zero, their energies agreed within 0.13 meV per atom in nine of ten, but about one magnetic run in fifty ended in another state."}, "notes": ["A learned potential took the relaxation's first steps, and DFT finished it. No distortion of lower symmetry was looked for, except any that an order of spins or orbitals brings, so the crystal may be unstable against one.", "The hull is built from a list of measured and predicted phases of these elements, in the same method. Most of those were relaxed by a learned potential and then loosely by DFT, which in a few left the potential's cell as it was.", "In our tests the cohesive energies of 22 transition metals missed by 0.4 eV per atom on average, and a compound carries its elements' errors in proportion.", "The states at the Fermi level are averaged over about 0.1 eV.", "A label such as In1 counts that element's sites, in the structure's order.", "The formation energy is relative to hcp Y (ferromagnetic in r²SCAN, unlike the real metal; the moments lower that metal by about 40 meV per Y atom), hcp Mg and tetragonal In.", "Our list of phases has no other structure of this formula, so none was compared."], "structure": {"cell": {"a": 5.307, "c": 15.078}, "sites": [["Y", "8g", 0, 0.5, 0.1253], ["Mg", "2a", 0, 0, 0], ["In", "2b", 0, 0, 0.5], ["In", "4e", 0, 0, 0.2462]], "relaxed_in": "r²SCAN", "before_relaxation": {"source": "a calculated one from the Alexandria database", "space_group": "I4/mmm", "cell": {"a": 5.315, "c": 15.099}, "sites": [["Y", "8g", 0, 0.5, 0.1252], ["Mg", "2a", 0, 0, 0], ["In", "2b", 0, 0, 0.5], ["In", "4e", 0, 0, 0.2467]]}}, "values": {"formation_energy_eV_per_atom": -0.518, "energy_above_hull_meV_per_atom": 49, "cohesive_energy_eV_per_atom": 3.69, "band_gap_eV": 0.0, "states_at_fermi_level_per_eV_per_atom": 0.53, "unenhanced_sommerfeld_coefficient_mJ_per_K2_per_mol_of_atoms": 1.24, "density_g_per_cm3": 5.67, "volume_Å3_per_atom": 26.54, "magnetic_order": "none", "dimensions_of_bonding": 3, "is_polar": false, "nearest_neighbours_Å": {"Y–In": 3.22, "Y–Mg": 3.26}, "neighbours": {"Y": "6 In (2 at 3.22, 2 at 3.26 and 2 at 3.29 Å), 2 Mg at 3.26 Å and 6 Y (4 at 3.75, 1 at 3.76 and 1 at 3.78 Å)", "Mg": "8 Y at 3.26 Å and 6 In (2 at 3.71 and 4 at 3.75 Å)", "In1": "8 Y at 3.26 Å [cube]", "In2": "8 Y (4 at 3.22 and 4 at 3.29 Å) and 1 Mg at 3.71 Å"}, "shortest_distances_of_other_pairs_Å": {"In–In": 3.75}, "lowest_mixture_of_other_formulas": [{"formula": "Y3In2", "space_group": "I4/mcm", "share_of_atoms": 0.625, "formation_energy_eV_per_atom": -0.592, "structure_is_by_analogy": true}, {"formula": "YMgIn", "space_group": "P-62m", "share_of_atoms": 0.375, "formation_energy_eV_per_atom": -0.524, "structure_is_from": "the Materials Project"}], "energy_above_that_mixture_meV_per_atom": 49}, "notes_on_the_results": {"notes": ["The relaxed crystal is itself among the listed phases, one from Alexandria.", "No lower state came from starting with parallel or opposed spins."]}, "run_times": {"relaxation_and_ground_state": ["The learned potential PET-MAD, first guess at the structure, which DFT may not use (8 atoms): 9 s on 4 vCPUs (AMD EPYC).", "r²SCAN single point, 12 runs: from 7 s (8 atoms, 147 k-points, light settings) to 29 s (16 atoms, 100 k-points, spin-polarised, light settings) on 4 vCPUs (AMD EPYC), summing to 2.5 min.", "r²SCAN relaxation (8 atoms, 200 k-points, 4 steps): 18 s on 4 vCPUs (AMD EPYC).", "r²SCAN single point with band energies (8 atoms, 243 k-points, bands at 111 k-points): 7 s on 16 vCPUs (AMD EPYC).", "Together these used 14 vCPU-minutes."]}}